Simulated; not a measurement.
{"formula": "BaUTaO6", "space_group": "P-31c", "property": "effective masses", "method": {"name": "r²SCAN+U without spin–orbit coupling or phonons, as the bare bands' conductivity masses, averaged over each edge's carriers at 300 K", "program": "The DFT code and BoltzTraP2 26.3.1"}, "notes": ["A carrier's mass is the harmonic mean over directions.", "The distance to the next band is the least at one k-point, among the states within 0.1 eV of the edge.", "A density-of-states mass is that of one band with both spins which would hold as many carriers.", "The moments are held in their order, which a real crystal may have lost at 300 K. Another order, even of nearly the same energy, can halve or double a heavy mass.", "Values are capped at 50 mₑ. A heavier mass is only rough, and the interpolation's noise can make it far too light.", "These masses can depend strongly on the U, and with the same U two codes differed by a quarter in one of our tests. Real carriers in such a crystal may hop as small polarons, which are left out.", "In reality an actinide's 5f bands are much changed by spin–orbit coupling and by correlation, which are left out, so the figures for any edge that is made of them are only a rough guide.", "The remaining notes are on the crystal's structure and ground state.", "The ground state's moments on uranium are the spins alone, without the orbital moments that spin–orbit coupling brings. The real moments on uranium, and their order, may be quite different, or they may vanish.", "In our tests on UO₂, CeO₂ and CeF₃, the gap in r²SCAN+U was about 1 to 3 eV too narrow (against the measured gaps in Chen and Kaltsoyannis, J. Phys. Chem. C 126, 11426, 2022; Lukens et al., Chemical Science, 2023; and Itoh et al., Journal of Luminescence, 2009).", "With spin–orbit coupling a gap in r²SCAN+U is usually too narrow, so it needn't be nearer the real one than the gap without.", "r²SCAN+U can choose the wrong magnetic order, or give one to a crystal that really has none."], "caution": "Some of these results are doubtful; see the notes after them.", "values": {"electron_mass_mₑ": 11, "electron_masses_by_direction_mₑ": {"in the ab plane": 7.6, "along c": "over 50"}, "electron_density_of_states_mass_mₑ": 12, "effective_density_of_conduction_states_at_300_K_per_cm3": 1e+21, "conduction_bottom_at": "M", "distance_to_the_next_conduction_band_of_its_spin_eV": 0.0, "distance_to_the_conduction_bottom_of_the_other_spin_eV": 0.32, "hole_mass_mₑ": "over 50", "hole_masses_by_direction_mₑ": {"in the ab plane": "over 50", "along c": "over 50"}, "hole_density_of_states_mass_mₑ": 25, "effective_density_of_valence_states_at_300_K_per_cm3": 3.1e+21, "valence_top_at": "Γ", "distance_to_the_next_valence_band_of_its_spin_eV": 0.0, "distance_to_the_valence_top_of_the_other_spin_eV": 1.32}, "structure": {"cell": {"a": 5.631, "c": 11.145}, "sites": [["Ba", "2b", 0, 0, 0], ["U", "2c", "1/3", "2/3", 0.25], ["Ta", "2d", "2/3", "1/3", 0.25], ["O", "12i", 0.0205, 0.3919, 0.651]], "relaxed_in": "r²SCAN+U (U = 1 eV on uranium)", "starting_structure": "a calculated one from the Alexandria database"}, "ground_state": {"method": "r²SCAN+U", "program": "dft", "energy_above_hull_meV_per_atom": 35, "magnetic_order": "ferromagnetic", "kind_of_order_is_decided_in_this_method": false}, "notes_on_the_results": {"notes": ["Electrons, whose edge lies at M: 7.61 mₑ in the ab plane and 120 along c, with a harmonic mean of 11.1. Their density-of-states mass, that of one band with both spins which would hold as many carriers as all their valleys do, is 11.7 mₑ. At the edge's own wavevector, the next band of its spin lies 0.03 eV higher. Among the states within 0.1 eV of the edge, that vertical distance falls to zero. The other spin's edge lies about 0.32 eV higher.", "Holes, whose edge lies at Γ: 190 mₑ in the ab plane and 61 along c, with a harmonic mean of 110. Their density-of-states mass, that of one band with both spins which would hold as many carriers as all their valleys do, is 24.9 mₑ. At the edge's own wavevector, the next band of its spin lies 0.08 eV lower. Among the states within 0.1 eV of the edge, that vertical distance falls to zero. The other spin's edge lies about 1.32 eV lower.", "A check of the slopes at some points suggests that the interpolation makes the holes about 7% too light.", "The remaining notes are on the crystal's structure and ground state.", "The magnetic order is undecided, since the lowest states are too close to rank with confidence."], "on_the_method": {"known_error": "We have no test on magnets or on bands as narrow as its electrons' and holes', whose masses depend strongly on the functional and the U, and whose real carriers often hop as small polarons."}}, "run_times": {"this_property": ["r²SCAN+U single point with band energies, 4 runs (18 atoms, 196 k-points, spin-polarised): from 45 s (bands at 35 k-points) to 82 s (bands at 144 k-points) on 16 vCPUs, summing to 3.8 min.", "BoltzTraP2, band interpolation and Boltzmann transport (18 atoms, 10 bands, 139 irreducible k-points): 6 s on 4 vCPUs (AMD EPYC).", "Together these used 61 vCPU-minutes."]}}